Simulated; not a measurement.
{"formula": "Nb2BeB", "space_group": "Amm2", "property": "optical response and colour of a metal", "method": {"name": "r²SCAN", "program": "dft", "known_error": "In our tests on 21 metals, its reflectance near 633 nm missed the measured one by 4 percentage points in the median, but by 19 to 28 in copper, TiN and AuAl₂, and in an earlier test by 38 in VN."}, "notes": ["The spectrum is that of independent particles, without local fields or spin–orbit coupling. The free electrons' damping isn't calculated, but taken as 0.1 eV. The transitions between bands are smeared by 0.1 eV, and their lifetimes, which would smooth peaks and dips, are left out.", "A reflectance is a flat surface's at normal incidence, and the colour is that of its mirror reflection in daylight. They and ε are means over polarisations. The film is free-standing and has that mean ε, and the sunlight is AM1.5G. The sphere is far smaller than the wavelength, and a value for a range is a mean over photon energy.", "The lowest plasmon is taken as the first energy at which ε₁ rises through zero with an ε₂ under 2, or under 5 if that zero is sharp. The strongest peak of energy loss can lie far higher. Over 8 eV ε₁ often grazes zero, so the plasmon can be many eV wide, and another zero could have counted. Its energy hasn't been tested against measurement."], "structure": {"cell": {"a": 3.284, "b": 3.334, "c": 8.943}, "sites": [["Nb", "2a", 0, 0, 0], ["Nb", "2b", 0.5, 0, 0.2922], ["Be", "2a", 0, 0, 0.7064], ["B", "2b", 0.5, 0, 0.5796]], "relaxed_in": "r²SCAN", "starting_structure": "a guess, made by putting other elements into another crystal's structure, and relaxing or resizing it with learned potentials"}, "values": {"unscreened_plasma_energy_of_free_electrons_eV": 4.66, "least_unscreened_plasma_energy_over_polarisations_eV": 3.82, "polarisation_of_plasmon_and_onset": "along a", "lowest_plasmon_eV": 20.8, "interband_onset_eV": null, "reflectance_percent": {"450 nm": 47, "550 nm": 50, "633 nm": 51, "650 nm": 52}, "permittivity_at_633_nm": {"ε1": 5.4, "ε2": 21}, "interband_ε2": {"0.5 eV": 50, "0.75 eV": 22, "1 eV": 19, "1.25 eV": 20, "1.5 eV": 22, "2 eV": 20, "3 eV": 15, "5 eV": 17}, "colour_CIELAB": {"L*": 76, "a*": 1, "b*": 3, "C*": 3}, "sunlight_absorbed_by_an_opaque_piece_percent": 46, "daylight_through_a_10_nm_film_percent": 23, "width_of_hyperbolic_range_eV": 0.0, "absorption_of_a_small_sphere_in_water_um2_per_um3": {"400 to 700 nm": 13, "700 to 1350 nm": 5.6}, "mean_interband_ε2_from_800_to_2500_nm": 23}, "ground_state": {"method": "r²SCAN", "program": "dft", "energy_above_hull_meV_per_atom": 0, "magnetic_order": "none"}, "notes_on_the_results": {"notes": ["The free electrons' plasma energy is 4.66 eV (5.8 along a, 4.1 along b and 3.8 along c). The plasmon is given for light polarised along a, where the crystal conducts best. That polarisation's ε₁ first rises through zero at 1.56 eV, but with an ε₂ of 18 that is too damped to count as a plasmon. The lowest zero that is sharp, or has little loss, is the plasmon at 20.80 eV.", "For light polarised along a, the ε₂ of the transitions between bands is already over 1 at 0.3 eV, the lowest energy that is looked at, so no onset is given. A clear window, in which it stays under 1 just above the plasmon, is looked for only where the plasmon lies under 5 eV.", "At 633 nm, depending on the polarisation, it reflects 50% along a, 52% along b and 52% along c, a contrast of 2 points.", "The absorption of a small sphere of it in water has no strong, clear peak between 0.5 and 5 eV, but rises to 32 μm² per μm³ by 5 eV. The sphere's plasmon needs ε₁ near −3.5 and a small ε₂.", "From 0.88 eV to 1.56 eV, ε₁ is negative for one polarisation and positive for another, and that is the widest of several such stretches. But to count as hyperbolic it has to be larger in size than ε₂ in both, and no such range is 0.05 eV wide. Within that stretch it comes nearest at 1.15 eV, where ε is −7.6 + 18i along a, 9.5 + 22i along b and 8.2 + 23i along c."]}, "run_times": {"this_property": ["r²SCAN single point with independent-particle optics (4 atoms, 1,200 k-points, 600-point k-mesh for the optics, 43 bands, k·p interpolation between the k-points): 16 s on 4 vCPUs (AMD EPYC)."]}}